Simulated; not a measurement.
{"formula": "Sr2PbGe2", "space_group": "Cmmm", "property": "band gap", "method": {"name": "HSE06, without phonons or spin–orbit coupling", "program": "dft", "known_error": "In our tests HSE06 closed several narrow gaps, of up to 0.3 eV, and an optical one of 0.75 eV. A zero can also be false where the real crystal has a lower symmetry."}, "structure": {"cell": {"a": 4.017, "b": 15.405, "c": 4.696}, "sites": [["Sr", "4i", 0, 0.1316, 0], ["Pb", "2c", 0.5, 0, 0.5], ["Ge", "4j", 0, 0.2985, 0.5]], "relaxed_in": "r²SCAN", "starting_structure": "a calculated one from the Materials Project"}, "values": {"band_gap_eV": 0.0, "band_gap_with_spin_orbit_eV": null}, "ground_state": {"method": "r²SCAN", "program": "dft", "energy_above_hull_meV_per_atom": 0, "band_gap_eV": 0.0, "band_gap_with_spin_orbit_eV": 0.0, "magnetic_order": "none"}, "notes_on_the_results": {"notes": ["HSE06 with spin–orbit coupling wasn't run, since so plain a metal would have no gap with it either."]}, "run_times": {"this_property": ["HSE06 single point with band energies (5 atoms, 144 k-points, bands at 9 k-points): 1.7 min on 16 vCPUs (AMD EPYC)."]}}